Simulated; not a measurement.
{"formula": "PdAu3Al2", "space_group": "C2/m", "property": "optical response and colour of a metal", "method": {"name": "r²SCAN", "program": "dft", "known_error": "In our tests on 21 metals, its reflectance near 633 nm missed the measured one by 4 percentage points in the median, but by 19 to 28 in copper, TiN and AuAl₂, and in an earlier test by 38 in VN."}, "notes": ["The spectrum is that of independent particles, without local fields or spin–orbit coupling. The free electrons' damping isn't calculated, but taken as 0.1 eV. The transitions between bands are smeared by 0.1 eV, and their lifetimes, which would smooth peaks and dips, are left out.", "A reflectance is a flat surface's at normal incidence, and the colour is that of its mirror reflection in daylight. They and ε are means over polarisations. The film is free-standing and has that mean ε, and the sunlight is AM1.5G. The sphere is far smaller than the wavelength, and a value for a range is a mean over photon energy.", "r²SCAN puts the filled d bands of Au too high, so any transitions from them begin too low, in a true metal by some tenths of an eV.", "The lowest plasmon is taken as the first energy at which ε₁ rises through zero with an ε₂ under 2, or under 5 if that zero is sharp."], "values": {"unscreened_plasma_energy_of_free_electrons_eV": 5.97, "least_unscreened_plasma_energy_over_polarisations_eV": 5.2, "polarisation_of_plasmon_and_onset": "in the direction in which the crystal conducts best", "lowest_plasmon_eV": null, "interband_onset_eV": null, "reflectance_percent": {"450 nm": 54, "550 nm": 64, "633 nm": 70, "650 nm": 71}, "permittivity_at_633_nm": {"ε1": -13, "ε2": 14}, "interband_ε2": {"0.5 eV": 96, "0.75 eV": 65, "1 eV": 38, "1.25 eV": 27, "1.5 eV": 19, "2 eV": 13, "3 eV": 9.6, "5 eV": 5.5}, "plasmonic_quality_−ε1/ε2_at_633_nm": 0.9, "colour_CIELAB": {"L*": 84, "a*": 1, "b*": 9, "C*": 9}, "sunlight_absorbed_by_an_opaque_piece_percent": 28, "daylight_through_a_10_nm_film_percent": 31, "width_of_hyperbolic_range_eV": 0.0, "absorption_of_a_small_sphere_in_water_um2_per_um3": {"400 to 700 nm": 21, "700 to 1350 nm": 3.4}, "mean_interband_ε2_from_800_to_2500_nm": 45}, "structure": {"cell": {"a": 12.561, "b": 3.901, "c": 8.982, "beta": 118.11}, "sites": [["Pd", "4i", 0.1279, 0, 0.0766], ["Au", "4i", 0.038, 0, 0.3488], ["Au", "4i", 0.2921, 0, 0.6382], ["Au", "4i", 0.3752, 0, 0.3563], ["Al", "4i", 0.2136, 0, 0.8684], ["Al", "4i", 0.4744, 0, 0.1328]], "relaxed_in": "r²SCAN", "starting_structure": "a calculated one from the Alexandria database"}, "ground_state": {"method": "r²SCAN", "program": "dft", "energy_above_hull_meV_per_atom": 77, "magnetic_order": "none"}, "notes_on_the_results": {"notes": ["The free electrons' plasma energy is 5.97 eV (6.5 along b, 6.1 nearly perpendicular to the bc plane and 5.2 at 5° from c). The plasmon is given for light polarised in the direction in which the crystal conducts best. That polarisation's ε₁ first rises through zero at 8.86 eV, but with an ε₂ of 3.2 that is too damped to count as a plasmon. With such a loss a zero counts only if its width is under a fifth of its energy, and this one's width is more than that energy. That polarisation has no plasmon up to 24 eV.", "For light polarised in the direction in which the crystal conducts best, the ε₂ of the transitions between bands is already over 1 at 0.3 eV, the lowest energy that is looked at, so no onset is given.", "At 633 nm, depending on the polarisation, the reflectance runs from 68 to 74%, a contrast of 6 points.", "The absorption of a small sphere of it in water has no strong, clear peak between 0.5 and 5 eV, but rises to 81 μm² per μm³ by 5 eV. The sphere's plasmon needs ε₁ near −3.5 and a small ε₂.", "From 6.13 eV to 6.40 eV, ε₁ is negative for one polarisation and positive for another. But to count as hyperbolic it has to be larger in size than ε₂ in both, and no such range is 0.05 eV wide. Within that stretch it comes nearest at 6.24 eV, where ε is −0.61 + 5.1i at 12° from a and 0.05 + 4.9i at 40° from c."]}, "run_times": {"this_property": ["r²SCAN single point with independent-particle optics (12 atoms, 300 k-points, 152 bands, k·p interpolation between the k-points): 48 s on 16 vCPUs (AMD EPYC)."]}}